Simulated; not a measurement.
{"formula": "Ba2CuPuO6", "space_group": "I4/m", "property": "relaxed structure and formation energy", "method": {"name": "r²SCAN+U (U = 1 eV on Pu)", "program": "dft", "known_error": "On 18 oxides and halides of Np and Pu in our tests, each left out of the fit of its elements' energies, it missed measured formation enthalpies by 0.04 eV per atom on average, but, partly against estimated enthalpies, it put some halides 0.05 to 0.27 too low."}, "notes": ["A learned potential took the relaxation's first steps, and DFT finished it. No distortion of lower symmetry was looked for, except any that an order of spins or orbitals brings, so the crystal may be unstable against one.", "The values with spin–orbit coupling rest on a further run, with no atom moved and the spins started along c. All the others leave it out.", "The hull is built from a list of measured and predicted phases of these elements, in the same method. Most of those were relaxed by a learned potential and then loosely by DFT, which in a few left the potential's cell as it was.", "The energies of the metals with a U, and of O₂, F₂ and Cl₂, each have a shift that is fitted to measured formation enthalpies.", "The density takes Pu's mass number as 244.", "A label such as O1 counts that element's sites, in the structure's order.", "The formation energy is relative to bcc Ba, fcc Cu, Pu's fitted energy and O₂'s fitted energy.", "Our list of phases has no other structure of this formula, so none was compared.", "The moments on plutonium are the spins alone, without the orbital moment, which opposes the spin and is usually as large or larger. The real moments on plutonium, and their order, may be quite different, or they may vanish.", "Plutonium has no stable isotope, so this crystal is radioactive.", "Its gap is called direct or indirect in the zone of the magnetic cell, which is twice as large as the crystal's primitive cell and folds its bands.", "The formation energy isn't corrected for spin–orbit coupling.", "r²SCAN+U can choose the wrong magnetic order, or give one to a crystal that really has none."], "caution": "Some of these results are doubtful; see the notes after them.", "structure": {"cell": {"a": 5.762, "c": 8.757}, "sites": [["Ba", "4d", 0, 0.5, 0.25], ["Cu", "2a", 0, 0, 0], ["Pu", "2b", 0, 0, 0.5], ["O", "4e", 0, 0, 0.2748], ["O", "8h", 0.2341, 0.2461, 0]], "relaxed_in": "r²SCAN+U (U = 1 eV on Pu)", "before_relaxation": {"source": "a calculated one, made by putting other elements into a structure from the Materials Project or the Crystallography Open Database and relaxing it with the learned potential PET-OMat", "space_group": "I4/m", "cell": {"a": 5.798, "c": 8.98}, "sites": [["Ba", "4d", 0, 0.5, 0.25], ["Cu", "2a", 0, 0, 0], ["Pu", "2b", 0, 0, 0.5], ["O", "4e", 0, 0, 0.2757], ["O", "8h", 0.2288, 0.2667, 0]]}}, "values": {"formation_energy_eV_per_atom": -2.597, "energy_above_hull_meV_per_atom": 3, "band_gap_eV": 1.07, "gap_is_direct": false, "least_direct_gap_eV": 1.12, "density_g_per_cm3": 7.75, "volume_Å3_per_atom": 14.54, "magnetic_order": "antiferromagnetic", "kind_of_order_is_decided_in_this_method": true, "net_moment_μB_per_formula_unit": 0.0, "band_gap_with_spin_orbit_eV": 1.03, "dimensions_of_bonding": 3, "is_polar": false, "nearest_neighbours_Å": {"Cu–O": 1.96, "Pu–O": 1.97, "Ba–O": 2.89}, "neighbours": {"Ba": "12 O (4 at 2.89, 4 at 2.96 and 4 at 3.03 Å) [BaO₁₂ cuboctahedron]", "Cu": "6 O (4 at 1.96 and 2 at 2.41 Å) [CuO₆ octahedron, uneven bonds]", "Pu": "6 O (2 at 1.97 and 4 at 2.12 Å) [PuO₆ octahedron]", "O1": "1 Pu at 1.97 Å, 1 Cu at 2.41 Å and 4 Ba at 2.89 Å", "O2": "1 Cu at 1.96 Å, 1 Pu at 2.12 Å and 4 Ba (2 at 2.96 and 2 at 3.03 Å)"}, "shortest_distances_of_other_pairs_Å": {"Ba–Cu": 3.62, "Ba–Pu": 3.62}, "lowest_mixture_of_other_formulas": [{"formula": "Ba2PuO5", "space_group": "C2/c", "share_of_atoms": 0.533, "formation_energy_eV_per_atom": -3.037, "structure_is_from": "Alexandria"}, {"formula": "Ba2Cu3O6", "space_group": "P2/m", "share_of_atoms": 0.367, "formation_energy_eV_per_atom": -1.689, "structure_is_from": "Alexandria"}, {"formula": "PuO2", "space_group": "Fm-3m", "share_of_atoms": 0.1, "formation_energy_eV_per_atom": -3.613, "structure_is_from": "the Materials Project"}], "energy_above_that_mixture_meV_per_atom": 3}, "notes_on_the_results": {"notes": ["The crystal's structure is within 0.1 Å of space group I4/mmm.", "Through its 12 O, Ba shares faces with 6 Ba, 4 Cu and 4 Pu, and corners with 12 Ba. Through its 6 O, Cu shares faces with 8 Ba, and corners with 6 Pu. Through its 6 O, Pu shares faces with 8 Ba, and corners with 6 Cu.", "An order of the f orbitals strains the crystal by up to 0.4% and shifts atoms by up to 0.04 Å, which is averaged out in the structure that is given.", "Occupations of the f shells' natural orbitals, out of 1 for each spin, with U = 1 eV on Pu: Pu, majority 0.99 × 2, 0.60, 0.45, 0.37, 0.21, 0.20 and minority 0.32, 0.20, 0.19, 0.14 × 2, 0.10, 0.00. These 5f orbitals are found without spin–orbit coupling, which would mix them, so the real states are combinations of them.", "The electrons with a U may settle in several states, and this is the lowest that a search found in this cell. The orbitals with a U have less symmetry than the starting structure, and the atoms were free to follow.", "The crystal has moments on Cu, which has no U, and in our tests on such compounds the gap in r²SCAN+U was typically a third of HSE06's.", "Spin–orbit coupling takes its largest spin moment from 2.26 to 0.60 μB.", "A run with spin–orbit coupling can settle in several states, so it was started both afresh and from the saved density of a run without the coupling. A further start, from very small moments on Pu, ended 11 meV per Pu atom below the lower of those, which had a gap of 0.79 eV. So that further start gives the values with the coupling. In the state that is given, Pu's spin density nearly cancels within the atom, so its moment may exist only without the coupling. These starts can't rule out a still lower state. Each run that read the density was on the DFT code, and its time includes a repeat of the run that saved it."]}, "run_times": {"relaxation_and_ground_state": ["r²SCAN+U single point, 20 runs: from 9 s (10 atoms, 48 k-points, light settings) to 4.3 min (20 atoms, 24 k-points, spin-polarised, light settings) on 4 vCPUs, summing to 32 min.", "r²SCAN+U single point, 3 runs (spin-polarised): from 28 s to 40 s (both of those: 20 atoms, 32 k-points, light settings) on 16 vCPUs, summing to 1.7 min.", "r²SCAN+U search for the lowest filling of the orbitals, 3 runs (spin-polarised, light settings): from 75 s (20 atoms, 8 k-points) to 3.1 min (10 atoms, 3×3×3 k-mesh) on 4 vCPUs, summing to 7.3 min.", "r²SCAN+U relaxation, 8 runs (spin-polarised): from 64 s (10 atoms, 5×5×5 k-mesh, 2 steps) to 37 min (20 atoms, 168 k-points, 10 steps) on 16 vCPUs, summing to 74 min.", "r²SCAN+U relaxation, stopped by an error (10 atoms, 5×5×5 k-mesh, spin-polarised, 31 steps): 14 min on 16 vCPUs (Intel Xeon).", "r²SCAN+U relaxation, unconverged (20 atoms, 64 k-points, spin-polarised, 30 steps): 15 min on 16 vCPUs (AMD EPYC).", "r²SCAN+U single point with band energies, 3 runs (20 atoms, spin-polarised): from 72 s (24 k-points, bands at 13 k-points) to 5.3 min (168 k-points, bands at 131 k-points) on 16 vCPUs (Intel Xeon), summing to 11 min.", "r²SCAN+U+SOC single point with band energies, 2 runs (20 atoms, 24 k-points): 7.2 min (bands at 13 k-points) and 27 min (with a search for the band edges over many further k-points) on 16 vCPUs (Intel Xeon).", "r²SCAN+U+SOC single point with band energies, 2 runs (20 atoms, 24 k-points, bands at 13 k-points): 14 to 21 min each on 4 vCPUs (Intel Xeon).", "Together these used 45 vCPU-hours."]}}